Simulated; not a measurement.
{"formula": "Ca2TaN3", "space_group": "Cmc2_1", "property": "relaxed structure and formation energy", "method": {"name": "r²SCAN", "program": "dft", "known_error": "On compounds other than oxides and halides in our tests, it missed measured formation enthalpies by 0.06 eV per atom and volumes by 1.6% on average. Its competing phases and elements may have used any of our builds. Put on one zero, their energies agreed within 0.13 meV per atom in nine of ten, but about one magnetic run in fifty ended in another state."}, "notes": ["A learned potential took the relaxation's first steps, and DFT finished it. No distortion of lower symmetry was looked for, except any that an order of spins or orbitals brings, so the crystal may be unstable against one.", "The values with spin–orbit coupling rest on a further run, with no atom moved. All the others leave it out.", "The hull is built from a list of measured and predicted phases of these elements, in the same method. Most of those were relaxed by a learned potential and then loosely by DFT, which in a few left the potential's cell as it was.", "In our tests the cohesive energies of 22 transition metals missed by 0.4 eV per atom on average, and a compound carries its elements' errors in proportion.", "A label such as N1 counts that element's sites, in the structure's order.", "The formation energy is relative to fcc Ca, bcc Ta and N₂ molecules.", "The gap in r²SCAN is typically 20 to 30% too narrow, by our tests."], "values": {"formation_energy_eV_per_atom": -1.431, "energy_above_hull_meV_per_atom": 49, "cohesive_energy_eV_per_atom": 5.85, "band_gap_eV": 1.57, "gap_is_direct": false, "least_direct_gap_eV": 1.6, "density_g_per_cm3": 5.89, "volume_Å3_per_atom": 14.25, "magnetic_order": "none", "formation_energy_with_spin_orbit_eV_per_atom": -1.43, "band_gap_with_spin_orbit_eV": 1.57, "least_direct_gap_with_spin_orbit_eV": 1.6, "dimensions_of_bonding": 3, "is_polar": true, "nearest_neighbours_Å": {"Ta–N": 1.88, "Ca–N": 2.37}, "neighbours": {"Ca": "6 N at 2.37 to 2.72 Å [distorted CaN₆ trigonal prism]", "Ta": "5 N (1 at 1.88, 2 at 2.03 and 2 at 2.16 Å) and 2 Ta at 3.10 Å [TaN₅ square pyramid]", "N1": "1 Ta at 1.88 Å and 4 Ca (2 at 2.43 and 2 at 2.54 Å)", "N2": "2 Ta at 2.03 and 2.16 Å and 4 Ca at 2.37 to 2.72 Å"}, "shortest_distances_of_other_pairs_Å": {"Ca–Ca": 3.23, "Ca–Ta": 3.25}, "lowest_mixture_of_other_formulas": [{"formula": "Ca5TaN5", "space_group": "Pbcm", "share_of_atoms": 0.611, "formation_energy_eV_per_atom": -1.311, "structure_is_by_analogy": true}, {"formula": "CaTa2N4", "space_group": "Cmcm", "share_of_atoms": 0.389, "formation_energy_eV_per_atom": -1.394, "structure_is_from": "OQMD"}], "energy_above_that_mixture_meV_per_atom": -88}, "structure": {"cell": {"a": 9.737, "b": 6.186, "c": 5.676}, "sites": [["Ca", "8b", 0.1657, 0.1465, 0], ["Ta", "4a", 0, 0.3999, 0.4429], ["N", "4a", 0, 0.1096, 0.3423], ["N", "8b", 0.1422, 0.4676, 0.725]], "relaxed_in": "r²SCAN", "before_relaxation": {"source": "a calculated one from the Open Quantum Materials Database", "space_group": "Cmc2_1", "cell": {"a": 9.733, "b": 6.185, "c": 5.674}, "sites": [["Ca", "8b", 0.1656, 0.1461, 0], ["Ta", "4a", 0, 0.3999, 0.444], ["N", "4a", 0, 0.1077, 0.3407], ["N", "8b", 0.1436, 0.4669, 0.7256]]}}, "notes_on_the_results": {"notes": ["Through its 6 N, Ca shares edges with 7 Ca and 3 Ta, and corners with 4 Ca (Ca–N–Ca 140 to 166°) and 4 Ta. Through its 5 N, Ta shares edges with 6 Ca and 2 Ta, and corners with 8 Ca.", "The crystal lies 49 meV per atom above another structure of this formula, one built by analogy with a form of Mg₂TaN₃, in space group Cmc2_1 too but with its atoms arranged differently. That structure has a formation energy of −1.480 eV per atom and 16.2 Å³ per atom, and is listed with 12 atoms in its primitive cell. On its own mesh of k-points, that structure's gap is 3.4 eV in r²SCAN.", "No moments survive from a start with parallel spins.", "The band gap is indirect, from a point near k = (0.63, 0, 0) to the zone-boundary point k = (1, 0, 0). At their nearest, the two edges' k-points lie 0.24 Å⁻¹ apart. The least direct gap lies at the zone-boundary point k = (1, 0, 0). Here k is in the reciprocal axes of the conventional cell."]}, "run_times": {"relaxation_and_ground_state": ["The learned potential PET-MAD, first guess at the structure, which DFT may not use (12 atoms): 14 s on 4 vCPUs (AMD EPYC).", "r²SCAN single point, 3 runs (12 atoms): from 7 s (36 k-points) to 21 s (240 k-points) on 4 vCPUs (AMD EPYC), summing to 45 s.", "r²SCAN relaxation (12 atoms, 60 k-points, 6 steps): 17 s on 4 vCPUs (AMD EPYC).", "r²SCAN single point with band energies, 2 runs (12 atoms, 60 k-points): 10 s (bands at 11 k-points) and 24 s (bands at 77 k-points) on 4 vCPUs (AMD EPYC).", "r²SCAN+SOC single point with band energies (12 atoms, 36 k-points, bands at 11 k-points): 9 s on 16 vCPUs (AMD EPYC).", "Together these used 9.7 vCPU-minutes."]}}